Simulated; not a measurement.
{"formula": "Cs2AuVS4", "space_group": "Fddd", "property": "band gap", "method": {"name": "HSE06, without phonons or spin–orbit coupling, but for the values that name the coupling", "program": "dft", "known_error": "We have no test on such crystals, and in our tests on other compounds of early transition metals HSE06 was usually wider than the measured gap, mostly an edge of absorption, by 0.4 to 1.0 eV."}, "notes": ["HSE06's band edges were sought on its k-mesh, at points where the ground state's bands lie at or near their edges, and where its own levels pointed to a narrower gap. So a place that symmetry doesn't fix is usually taken from those bands, and is only rough.", "The change that spin–orbit coupling makes to the gap is from HSE06 made self-consistent with it.", "Coordinates of k are in the reciprocal axes of the conventional cell."], "values": {"band_gap_eV": 1.95, "gap_type": "indirect", "valence_top_at": "near k = (0.53, 0, 0.06)", "conduction_bottom_at": "Γ", "least_direct_gap_eV": 2.09, "least_direct_gap_at": "near k = (0.51, 0, 0)", "band_gap_with_spin_orbit_eV": 1.94, "least_direct_gap_with_spin_orbit_eV": 2.07}, "structure": {"origin_choice": 2, "cell": {"a": 5.672, "b": 13.945, "c": 23.712}, "sites": [["Cs", "16g", 0.125, 0.125, 0.3016], ["Au", "8a", 0.125, 0.125, 0.125], ["V", "8b", 0.125, 0.125, 0.625], ["S", "32h", 0.0842, 0.2812, 0.821]], "relaxed_in": "r²SCAN+rVV10", "starting_structure": "a calculated one from the Alexandria database"}, "ground_state": {"method": "r²SCAN+rVV10", "program": "dft", "energy_above_hull_meV_per_atom": 16, "band_gap_eV": 1.23, "band_gap_with_spin_orbit_eV": 1.22, "magnetic_order": "none"}, "run_times": {"this_property": ["HSE06 single point with band energies (16 atoms, 40 k-points, bands at 2 k-points): 33 s on 32 vCPUs (Intel Xeon).", "HSE06 single point with band energies (16 atoms, 12 k-points, bands at 2 k-points): 21 s on 16 vCPUs (Intel Xeon).", "HSE06+SOC single point with band energies (16 atoms, 12 k-points, bands at 2 k-points): 1.7 min on 32 vCPUs (Intel Xeon).", "Together these used 77 vCPU-minutes."]}}